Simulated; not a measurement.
{"formula": "NiScAlO4", "space_group": "Imma", "property": "vacancy", "of": {"defect": "O vacancy", "site": ["O", "8h", 0, 0.0015, 0.7474], "charge": 0}, "method": {"name": "r²SCAN+U (U = 2.4 eV on Ni) supercell, relaxed in a fixed cell", "program": "dft", "known_error": ""}, "notes": ["It is in an antiferromagnetic supercell of 112 atoms that repeats every 11.7 Å.", "With a U, the energy of elemental O has a shift that is fitted to measured formation enthalpies.", "In the compound the chemical potential of O is at most its element's, and wherever it is lower, the vacancy costs less by as much.", "Only the neutral defect was calculated, though in a crystal with a gap a charged one may cost less.", "An element's sites are numbered in the order in which the structure lists them.", "The remaining notes are on the crystal's structure and ground state.", "In our tests on oxides of divalent Mn or Ni, the gap in r²SCAN with a U was mostly too narrow, by up to 1.8 eV.", "r²SCAN+U can choose the wrong magnetic order, or give one to a crystal that really has none."], "structure": {"cell": {"a": 5.846, "b": 6.02, "c": 8.288}, "sites": [["Ni", "4c", 0.25, 0.25, 0.25], ["Sc", "4a", 0, 0, 0], ["Al", "4e", 0, 0.25, 0.626], ["O", "8h", 0, 0.0015, 0.7474], ["O", "8i", 0.2487, 0.25, 0.999]], "relaxed_in": "r²SCAN+U (U = 2.4 eV on Ni)", "starting_structure": "a calculated one from the Alexandria database"}, "values": {"formation_energy_with_its_atom_put_in_its_element_eV": 6.28, "element_as": "O₂'s fitted energy", "change_of_net_moment_muB": 0.0}, "ground_state": {"method": "r²SCAN+U", "program": "dft", "energy_above_hull_meV_per_atom": 55, "magnetic_order": "antiferromagnetic"}, "notes_on_the_results": {"notes": ["Of the sites that DFT relaxed, the cheapest is O1.", "Relaxing moves the nearest atoms: 1 Al by 0.03 Å outwards; 1 Sc by 0.05 Å outwards; 2 Ni by 0.08 Å inwards.", "The crystal's gap in r²SCAN+U is 3.65 eV, and the vacancy leaves 1.0 electrons in it, about 0.9 eV above the valence band, and 1.0 electrons in it, about 1.7 eV above the valence band, and 1.0 empty states in it, about 3.2 eV above the valence band.", "Taken as a simple anion's, the vacancy frees two electrons. A U can hold them on single atoms, so relaxations were started with them on chosen atoms, and with none chosen. In the lowest, no single atom with a U takes up much of them. Of the three starts, two ended in that state. The start on 1 Ni at 2.1 Å and 1 Ni at 4.7 Å ended with them partly on 1 Ni at 2.1 Å, 0.49 eV higher, and with a net moment of 2.0 μB in the cell against the lowest's 0.0. Other placements may be lower.", "A learned potential (PET-OMat) gave DFT its first guesses. It also pushed the atoms around this vacancy to look for other minima, and the lowest that it reached in that way led DFT to a higher form. Also relaxed: O2 from a pushed guess, 0.45 eV higher (its largest move is Ni's 0.15 Å and its highest filled level lies about 1.4 eV above the valence band); O1 from a pushed guess, 0.55 eV higher (its largest move is Al's 0.94 Å, its shortest new contact is Al–O at 2.50 Å and its highest filled level lies about 2.6 eV above the valence band)."]}, "run_times": {"this_property": ["The learned potential PET-OMat, relaxations of a supercell with a vacancy (111 atoms, 2 defect positions): 1.8 min on 16 vCPUs (AMD EPYC).", "r²SCAN+U relaxation in a fixed cell, 10 runs (8 k-points, spin-polarised): from 1.7 min (112 atoms, 4 steps) to 8.0 min (111 atoms, 8 steps) on 16 vCPUs (Intel Xeon), summing to 48 min.", "r²SCAN+U single point (28 atoms, 32 k-points, spin-polarised): 38 s on 4 vCPUs (Intel Xeon).", "r²SCAN+U single point, 2 runs (spin-polarised): 19 s (28 atoms, 64 k-points) and 2.4 min (111 atoms, 16 k-points) on 16 vCPUs (Intel Xeon).", "Together these used 14 vCPU-hours.", "Its runs, timed or not, include those on the perfect crystal, but not any shared ones behind its element's energy."]}}